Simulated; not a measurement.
{"formula": "Na2LiAlAs2", "space_group": "Ibam", "property": "spin–orbit splittings at the band edges", "method": {"name": "r²SCAN with spin–orbit coupling", "program": "dft", "known_error": "In our tests on 11 semiconductors with no atom heavier than tellurium, r²SCAN's split-off energies were typically 5% under the measured ones (in Carrier and Wei, arXiv:cond-mat/0403409), while its gaps are usually too narrow, and its spin splittings have had only one test against measurement (Sakano et al., arXiv:1205.3005)."}, "notes": ["The bands, and so the gap, were made self-consistent with spin–orbit coupling, with no atom moved.", "The crystal has an inversion, which with time reversal keeps every level twofold, so no band's spins are split.", "Coordinates of k are in the reciprocal axes of the conventional cell.", "The remaining notes are on the crystal's structure and ground state.", "The gap in r²SCAN is typically 20 to 30% too narrow, by our tests."], "caution": "Some of these results are doubtful; see the notes after them.", "values": {"r²SCAN_gap_without_the_coupling_eV": 1.83, "r²SCAN_gap_with_the_coupling_eV": 1.76, "valence_top_at": "Γ", "conduction_bottom_at": "near k = (0, 1, 0.21)", "valence_spin_splitting_meV": 0, "valence_spin_splitting_coefficient_α_eV_Å": 0, "conduction_spin_splitting_meV": 0, "conduction_spin_splitting_coefficient_α_eV_Å": 0}, "structure": {"cell": {"a": 5.933, "b": 13.799, "c": 6.056}, "sites": [["Na", "8j", 0.2319, 0.1774, 0], ["Li", "4a", 0, 0, 0.25], ["Al", "4b", 0.5, 0, 0.25], ["As", "8j", 0.2284, 0.3948, 0]], "relaxed_in": "r²SCAN", "starting_structure": "a calculated one, made by putting other elements into a structure from the Materials Project or the Crystallography Open Database and relaxing it with the learned potential PET-OMat"}, "ground_state": {"method": "r²SCAN", "program": "dft", "energy_above_hull_meV_per_atom": 9, "magnetic_order": "none"}, "notes_on_the_results": {"notes": ["Without the coupling, the valence edge at Γ has three levels within 431 meV. With it, the second pair of levels there lies 145 meV lower than the first, and the third 542 meV lower. The closest fit to one threefold level has a split-off energy of 259 meV. That doesn't count as a value, since levels so far apart may be unrelated, and fit by chance.", "Without the coupling, the conduction edge isn't a threefold level that lies clear of the other bands, so it gets no split-off energy.", "The remaining notes are on the crystal's structure and ground state.", "The crystal lies 9 meV per atom above another structure of this formula, one built by analogy with a form of Na₂LiGaAs₂, in space group Cmce."]}, "run_times": {"this_property": ["r²SCAN+SOC single point with band energies (12 atoms, 36 k-points, with a search for the band edges over many further k-points): 4 s on 16 vCPUs (AMD EPYC)."]}}